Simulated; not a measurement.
{"formula": "K2InPu3O12", "space_group": "C2", "property": "relaxed structure and formation energy", "method": {"name": "r²SCAN", "program": "dft", "known_error": "On compounds of Pa to Cm in our tests, with or without rVV10, it missed over 50 measured formation enthalpies by 0.07 to 0.08 eV per atom and 147 volumes by 2.2% on average."}, "notes": ["A learned potential took the relaxation's first steps, and DFT finished it. No distortion of lower symmetry was looked for, except any that an order of spins or orbitals brings, so the crystal may be unstable against one.", "The values with spin–orbit coupling rest on a further run, with no atom moved and the spins started along c. All the others leave it out. With Pa to Cm we haven't tested the coupling's effect on the formation energy against measurement, and it can differ much between functionals and between programs.", "The hull is built from a list of measured and predicted phases of these elements, in the same method. Most of those were relaxed by a learned potential and then loosely by DFT, which in a few left the potential's cell as it was.", "In our tests the cohesive energies of Th to Cm missed by up to 1 eV per atom.", "The density takes Pu's mass number as 244.", "A label such as Pu1 counts that element's sites, in the structure's order.", "The crystal's structure is within 0.1 Å of space group C2/m.", "The formation energy is relative to bcc K, tetragonal In, distorted δ-Pu (not its usual form, antiferromagnetic in r²SCAN, unlike the real metal) and O₂ molecules.", "Our list of phases has no other structure of this formula, so none was compared.", "A partly filled 5f shell has several states in r²SCAN, and a calculation can end in one that is up to 0.1 eV per atom above the lowest, with another gap and another ranking of the magnetic orders. An order of the 5f electrons can distort a crystal far more here than it really does: in our tests it strained a cubic one by 3.5%.", "The moments on plutonium are the spins alone, without the orbital moment, which opposes the spin and is usually as large or larger. The real moments on plutonium, and their order, may be quite different, or they may vanish.", "Plutonium has no stable isotope, so this crystal is radioactive.", "With spin–orbit coupling a gap in r²SCAN is usually too narrow, so it needn't be nearer the real one than the gap without.", "r²SCAN can choose the wrong magnetic order, or give one to a crystal that really has none."], "caution": "Some of these results are doubtful; see the notes after them.", "structure": {"cell": {"a": 12.818, "b": 7.925, "c": 7.582, "beta": 121.88}, "sites": [["K", "4c", 0.1728, 0, 0.3549], ["In", "2a", 0, 0.4975, 0], ["Pu", "2b", 0, 0.4973, 0.5], ["Pu", "4c", 0.25, 0.2475, 0.9999], ["O", "4c", 0.0675, 0.4973, 0.3199], ["O", "4c", 0.124, 0.3198, 0.675], ["O", "4c", 0.1241, 0.6747, 0.6752], ["O", "4c", 0.1319, 0.2984, 0.0692], ["O", "4c", 0.1319, 0.6966, 0.0694], ["O", "4c", 0.1879, 0.9975, 0.9402]], "relaxed_in": "r²SCAN", "before_relaxation": {"source": "a calculated one from the Alexandria database", "space_group": "R-3m", "cell": {"a": 7.945, "c": 18.28}, "sites": [["K", "6c", 0, 0, 0.3414], ["In", "3a", 0, 0, 0], ["Pu", "9d", 0.5, 0, 0.5], ["O", "18h", 0.1235, 0.8765, 0.188], ["O", "18h", 0.1339, 0.8661, 0.9367]]}}, "values": {"formation_energy_eV_per_atom": -2.35, "energy_above_hull_meV_per_atom": 120, "cohesive_energy_eV_per_atom": 5.01, "band_gap_eV": 0.82, "gap_is_direct": false, "least_direct_gap_eV": 0.88, "density_g_per_cm3": 5.67, "volume_Å3_per_atom": 18.17, "magnetic_order": "ferromagnetic", "kind_of_order_is_decided_in_this_method": false, "net_moment_μB_per_formula_unit": 5.0, "formation_energy_with_spin_orbit_eV_per_atom": -2.438, "band_gap_with_spin_orbit_eV": 0.68, "dimensions_of_bonding": 3, "is_polar": false, "nearest_neighbours_Å": {"Pu–O": 1.89, "In–O": 2.1, "K–O": 2.91}, "neighbours": {"K": "6 O at 2.91 to 3.25 Å [2 more O at 3.78 to 3.81 Å]", "In": "6 O (2 at 2.10, 2 at 2.16 and 2 at 2.17 Å) [InO₆ octahedron, angles 86 to 94°]", "Pu1": "6 O (2 at 1.96 and 4 at 2.01 Å) [PuO₆ octahedron]", "Pu2": "6 O (2 at 1.89, 2 at 2.09 and 2 at 2.19 Å) [PuO₆ octahedron, uneven bonds]", "O1, O4 and O5": "1 Pu at 1.89 to 1.96 Å, 1 In at 2.10 to 2.17 Å and 1 K at 2.91 to 3.09 Å", "O2, O3 and O6": "2 Pu at 2.01 to 2.19 Å (141 to 142° apart) and 1 K at 3.06 to 3.25 Å"}, "shortest_distances_of_other_pairs_Å": {"K–Pu": 3.73, "In–Pu": 3.77, "Pu–Pu": 3.96}, "lowest_mixture_of_other_formulas": [{"formula": "K2Pu2O7", "space_group": "P-1", "share_of_atoms": 0.611, "formation_energy_eV_per_atom": -2.639, "structure_is_by_analogy": true}, {"formula": "PuO2", "space_group": "Fm-3m", "share_of_atoms": 0.167, "formation_energy_eV_per_atom": -3.581, "structure_is_from": "the Materials Project"}, {"formula": "In2O3", "space_group": "Ia-3", "share_of_atoms": 0.139, "formation_energy_eV_per_atom": -1.851, "structure_is_from": "the Materials Project"}, {"formula": "O2", "space_group": "C2/m", "share_of_atoms": 0.083, "formation_energy_eV_per_atom": -0.028, "structure_is_from": "the Materials Project"}], "energy_above_that_mixture_meV_per_atom": 120}, "notes_on_the_results": {"notes": ["The crystal's relaxation began in space group R-3m with 18 atoms in the primitive cell, and didn't keep that symmetry.", "Through its 6 O, In shares corners with 6 Pu. Through its 6 O, each Pu shares corners with 2 In and 4 Pu (Pu–O–Pu 141 to 142°). That count leaves out K.", "The magnetic order is undecided, since an order that lay near or below parallel spins in rougher runs has no final run on this structure.", "The band gap is indirect, from a point near k = (0.95, 0.48, −0.47) to the zone-boundary point k = (1, 0, −0.5). Both edges of the gap belong to the majority spin. The least direct gap within one spin lies at the zone-boundary point k = (1, 0, −0.5). r²SCAN puts the filled 5f levels of plutonium too high and the empty ones too low, so the real gap may be much wider than r²SCAN's, as it was by 1.5 to 2 eV in our tests of three dioxides. Here k is in the reciprocal axes of the conventional cell."]}, "run_times": {"relaxation_and_ground_state": ["The learned potential PET-OMat, first guess at the structure, which DFT may not use (18 atoms): 11 s on 4 vCPUs (Intel Xeon).", "r²SCAN single point, 3 runs (18 atoms): from 21 s (4×4×4 k-mesh, light settings) to 36 s (4×4×4 k-mesh, spin-polarised, light settings) on 4 vCPUs (Intel Xeon), summing to 92 s.", "r²SCAN single point, 21 runs (spin-polarised): from 24 s (36 atoms, 32 k-points, light settings) to 7.4 min (72 atoms, 16 k-points, light settings) on 16 vCPUs (Intel Xeon), summing to 51 min.", "r²SCAN relaxation, 5 runs (spin-polarised): from 2.3 min (18 atoms, 5×5×5 k-mesh, 7 steps) to 18 min (36 atoms, 36 k-points, 13 steps) on 16 vCPUs (Intel Xeon), summing to 39 min.", "r²SCAN single point with band energies, 3 runs (18 atoms, spin-polarised): from 48 s (48 k-points, bands at 14 k-points) to 2.1 min (5×5×5 k-mesh, bands at 135 k-points) on 16 vCPUs (Intel Xeon), summing to 4.9 min.", "r²SCAN+SOC single point with band energies, 2 runs (18 atoms, 48 k-points): 6.7 min (bands at 14 k-points) and 31 min (with a search for the band edges over many further k-points) on 16 vCPUs (Intel Xeon).", "Together these used 35 vCPU-hours."]}}